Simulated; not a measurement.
{"formula": "HgInS", "space_group": "C2/m", "property": "orbital make-up of the electronic states", "method": {"name": "r²SCAN+rVV10, with Löwdin's projections of the states", "program": "our DFT code", "known_error": "In our tests on 61 crystals, our DFT code and VASP agreed within 0.05 eV on a centre and 1 point on a share nine times in ten, but another choice of orbitals often changes a share by 10 to 60% of itself, and typically moves a centre by 0.1 eV, or by 0.3 for an early metal's d and 0.7 for a metal's p."}, "notes": ["Our DFT code projects the states on free atoms' orbitals, made orthogonal by Löwdin's method, and our own script averages over energy, so counts and shares are approximate.", "A shell's centre is the mean energy of the middle 80% of its filled states, over all its element's atoms, and its marks are the means around their 10% and 90% points. Its count includes its share of the bonds, so a formally empty shell has one too.", "Energies are from the valence-band top, and states are counted down to −17 eV. A shell may have gaps between its marks, so its centre is a mean and needn't be a level. Weight in a distant band can pull a mark far out, and the centre too.", "The shares of the highest filled and the lowest empty state are means over any states that are degenerate with them. Those within 0.3 eV can differ, since a flatter band nearby can outweigh that state.", "These states are calculated without spin–orbit coupling, which would split Hg 5d and In 5p.", "The remaining notes are on the crystal's structure and ground state.", "Without spin–orbit coupling, a narrow gap in r²SCAN+rVV10 of a compound of Sb, Te, Hg or Tl can be too wide as well as too narrow."], "caution": "Some of these results are doubtful; see the notes after them.", "values": {"filled_shells": {"Hg 5d": {"electrons_per_atom": 10.0, "centre_eV": -5.93, "lower_mark_eV": -6.4, "upper_mark_eV": -5.5}, "In 5s": {"electrons_per_atom": 1.1, "centre_eV": -5.89, "lower_mark_eV": -10.8, "upper_mark_eV": -2.4}, "In 5p": {"electrons_per_atom": 1.7, "centre_eV": null, "lower_mark_eV": null, "upper_mark_eV": -1.5}, "S 3p": {"electrons_per_atom": 4.7, "centre_eV": -3.17, "lower_mark_eV": -6.0, "upper_mark_eV": -1.4}}, "shares_within_0.3_eV_of_the_valence_band_top_percent": {"In 5p": 7, "S 3p": 5, "In 5s": 3, "Hg 5d": 2, "the rest": 84}, "shares_within_0.3_eV_of_the_conduction_band_bottom_percent": {"In 5s": 25, "In 5p": 23, "S 3p": 18, "the rest": 34}, "shares_of_the_highest_filled_state_percent": {"In 5p": 6, "S 3p": 3, "In 5s": 2, "Hg 5d": 1, "the rest": 87}, "shares_of_the_lowest_empty_state_percent": {"In 5s": 38, "S 3p": 20, "In 5p": 7, "the rest": 36}}, "structure": {"cell": {"a": 11.023, "b": 3.853, "c": 8.397, "beta": 111.39}, "sites": [["Hg", "4i", 0.1252, 0, 0.4401], ["In", "4i", 0.1028, 0, 0.9429], ["S", "4i", 0.3283, 0, 0.1978]], "relaxed_in": "r²SCAN+rVV10", "starting_structure": "a calculated one from the Alexandria database"}, "ground_state": {"method": "r²SCAN+rVV10", "program": "our DFT code", "energy_above_hull_meV_per_atom": 82, "magnetic_order": "none"}, "notes_on_the_results": {"notes": ["Part of In 5p lies far down, among the s bands, which pull its lower mark down to −13.1 eV, and can pull its centre too, which comes out at −4.83 eV, so neither is given as a value.", "The rest of the states lies in shells that aren't named, such as most elements' outer s, or in no orbital, as between the atoms. At the valence-band top it is so large that the named shells are a poor description. Most metals' empty p shells aren't projected on, so their neighbours' counts and shares take in part of that weight."]}, "run_times": {"this_property": ["Our DFT code, r²SCAN+rVV10 single point with density of states (6 atoms, 196 k-points, 1,575-point k-mesh for the density of states): 33 s on 16 vCPUs (Intel Xeon)."]}}